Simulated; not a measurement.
{"formula": "La5As4P", "space_group": "Immm", "property": "band gap", "method": {"name": "HSE06, without phonons or spin–orbit coupling", "program": "dft", "known_error": "In our tests HSE06 closed several narrow gaps, of up to 0.3 eV, and an optical one of 0.75 eV. A zero can also be false where the real crystal has a lower symmetry."}, "caution": "The crystal's structure or ground state is in some doubt; see the notes after the results.", "values": {"band_gap_eV": 0.0}, "structure": {"cell": {"a": 4.349, "b": 6.152, "c": 21.747}, "sites": [["La", "2a", 0, 0, 0], ["La", "4i", 0, 0, 0.2003], ["La", "4i", 0, 0, 0.4023], ["As", "4j", 0.5, 0, 0.0998], ["As", "4j", 0.5, 0, 0.3009], ["P", "2d", 0.5, 0, 0.5]], "relaxed_in": "r²SCAN+rVV10", "starting_structure": "a calculated one from the Alexandria database"}, "ground_state": {"method": "r²SCAN+rVV10", "program": "dft", "energy_above_hull_meV_per_atom": 2, "band_gap_eV": 0.0, "magnetic_order": "none"}, "notes_on_the_results": {"notes": ["The bands touch, cross or nearly do, so any gap is under 0.05 eV.", "The band edges aren't followed once the gap has closed, so how far the bands overlap or have crossed is unknown.", "The remaining notes are on the crystal's structure and ground state.", "The ground state's bands, in r²SCAN+rVV10, touch or overlap only slightly, and that functional can close a real gap."]}, "run_times": {"this_property": ["HSE06 single point with band energies (10 atoms, 64 k-points, bands at 3 k-points): 30 s on 16 vCPUs (AMD EPYC)."]}}